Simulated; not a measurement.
{"formula": "ScPdSn", "space_group": "P-62m", "property": "relaxed structure and formation energy", "method": {"name": "r²SCAN", "program": "dft", "known_error": "On alloys and other crystals with few anions or none in our tests, it missed measured formation enthalpies by 0.05 eV per atom and volumes by 1.5% on average. Its competing phases and elements may have used any of our builds. Put on one zero, their energies agreed within 0.13 meV per atom in nine of ten, but about one magnetic run in fifty ended in another state."}, "notes": ["A learned potential took the relaxation's first steps, and DFT finished it. No distortion of lower symmetry was looked for, except any that an order of spins or orbitals brings, so the crystal may be unstable against one.", "The values with spin–orbit coupling rest on a further run, with no atom moved. All the others leave it out.", "The hull is built from a list of measured and predicted phases of these elements, in the same method. Most of those were relaxed by a learned potential and then loosely by DFT, which in a few left the potential's cell as it was.", "In our tests the cohesive energies of 22 transition metals missed by 0.4 eV per atom on average, and a compound carries its elements' errors in proportion.", "The states at the Fermi level are averaged over about 0.1 eV.", "A label such as Pd1 counts that element's sites, in the structure's order.", "The formation energy is relative to hcp Sc (ferromagnetic in r²SCAN, unlike the real metal; the moments lower that metal by about 40 meV per Sc atom), fcc Pd (ferromagnetic in r²SCAN, unlike the real metal; the moments lower that metal by about 10 meV per Pd atom) and grey Sn.", "r²SCAN puts grey tin, the reference for Sn, about 0.1 eV per atom too far below white tin, the metal (against the real difference in Mehl et al., arXiv:2010.07168). So a metal's formation energy can be about 0.1 eV too high for each Sn atom, as our fit to measured intermetallics also finds, with a wide scatter. That changes its energy above the hull only where elemental Sn is a competing phase."], "structure": {"cell": {"a": 7.508, "c": 3.583}, "sites": [["Sc", "3f", 0.392, 0, 0], ["Pd", "1a", 0, 0, 0], ["Pd", "2d", "1/3", "2/3", 0.5], ["Sn", "3g", 0.7252, 0, 0.5]], "relaxed_in": "r²SCAN", "before_relaxation": {"source": "a calculated one from the Alexandria database", "space_group": "P-62m", "cell": {"a": 7.521, "c": 3.631}, "sites": [["Sc", "3f", 0.393, 0, 0], ["Pd", "1a", 0, 0, 0], ["Pd", "2d", "1/3", "2/3", 0.5], ["Sn", "3g", 0.7266, 0, 0.5]]}}, "values": {"formation_energy_eV_per_atom": -0.876, "energy_above_hull_meV_per_atom": 0, "cohesive_energy_eV_per_atom": 4.67, "band_gap_eV": 0.0, "states_at_fermi_level_per_eV_per_atom": 0.28, "unenhanced_sommerfeld_coefficient_mJ_per_K2_per_mol_of_atoms": 0.67, "density_g_per_cm3": 7.69, "volume_Å3_per_atom": 19.43, "magnetic_order": "none", "formation_energy_with_spin_orbit_eV_per_atom": -0.874, "band_gap_with_spin_orbit_eV": 0.0, "states_at_fermi_level_with_spin_orbit_per_eV_per_atom": 0.29, "dimensions_of_bonding": 3, "is_polar": false, "nearest_neighbours_Å": {"Pd–Sn": 2.73, "Sc–Pd": 2.93}, "neighbours": {"Sc": "5 Pd (4 at 2.93 and 1 at 2.94 Å), 6 Sn (2 at 3.08 and 4 at 3.17 Å) and 2 Sc at 3.58 Å", "Pd1": "6 Sn at 2.73 Å and 3 Sc at 2.94 Å", "Pd2": "3 Sn at 2.75 Å and 6 Sc at 2.93 Å", "Sn": "4 Pd (2 at 2.73 and 2 at 2.75 Å) and 6 Sc (2 at 3.08 and 4 at 3.17 Å)"}, "shortest_distances_of_other_pairs_Å": {"Sn–Sn": 3.57, "Pd–Pd": 3.58}, "lowest_mixture_of_other_formulas": [{"formula": "Sc2Pd3Sn2", "space_group": "R3m", "share_of_atoms": 0.778, "formation_energy_eV_per_atom": -0.884, "structure_is_by_analogy": true}, {"formula": "ScSn", "space_group": "I4_1/amd", "share_of_atoms": 0.222, "formation_energy_eV_per_atom": -0.695, "structure_is_by_analogy": true}], "energy_above_that_mixture_meV_per_atom": -33}, "notes_on_the_results": {"notes": ["Another structure of this formula, one from the Materials Project in space group P-62c, lies 3 meV per atom below the crystal, which counts as a tie, and has nearly the same volume.", "The relaxed crystal is itself among the listed phases, one built by analogy with a form of ScPtSn.", "No lower state came from starting with parallel spins."]}, "run_times": {"relaxation_and_ground_state": ["The learned potential PET-MAD, first guess at the structure, which DFT may not use (9 atoms): 10 s on 4 vCPUs (AMD EPYC).", "r²SCAN single point, 5 runs (9 atoms): from 10 s (250 k-points, light settings) to 25 s (686 k-points) on 4 vCPUs (AMD EPYC), summing to 90 s.", "r²SCAN relaxation (9 atoms, 250 k-points, 4 steps): 24 s on 4 vCPUs (AMD EPYC).", "r²SCAN single point with band energies (9 atoms, 297 k-points, bands at 132 k-points): 16 s on 16 vCPUs (AMD EPYC).", "r²SCAN single point with density of states (9 atoms, 128 k-points, 1,024-point k-mesh for the density of states): 27 s on 4 vCPUs (AMD EPYC).", "r²SCAN+SOC single point with density of states (9 atoms, 128 k-points, 1,024-point k-mesh for the density of states): 32 s on 16 vCPUs (AMD EPYC).", "Together these used 23 vCPU-minutes."]}}